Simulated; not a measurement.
{"formula": "C14H14O7Zn", "space_group": "P2_1", "property": "electric field gradients and quadrupole couplings", "method": {"name": "r²SCAN+rVV10", "program": "dft", "known_error": "In our tests on 74 crystals, 83 quadrupole couplings of various elements lay typically 10% from the measured ones, and within 25% four times in five, though small ones can be far off."}, "notes": ["The gradients are for atoms at rest. Vzz is the tensor's principal value of largest size. A coupling is the size of eQVzz/h, for the isotope's tabulated quadrupole moment Q (Stone, IAEA, INDC(NDS)-0833, 2021). A site's number counts its element's sites in the structure's order.", "Our tests had no ²H. Where water or a CH₃, NH₃ or NH₄ group turns, a measured coupling is an average, and can be far smaller.", "The remaining notes are on the crystal's structure and ground state.", "The gap in r²SCAN+rVV10 is typically 20 to 30% too narrow, by our tests."], "caution": "Some of these results are doubtful; see the notes after them.", "structure": {"cell": {"a": 5.956, "b": 7.099, "c": 15.706, "beta": 96.25}, "sites": [["Zn", "2a", 0.2161, -0.0194, 0.3415], ["H", "2a", -0.0267, 0.8518, 0.4564], ["H", "2a", 0.0275, 0.9156, 0.762], ["H", "2a", 0.1367, 0.9737, 0.066], ["H", "2a", 0.1394, 0.6827, 0.4442], ["H", "2a", 0.1768, 0.9887, 0.9117], ["H", "2a", 0.3163, 0.5355, 0.3229], ["H", "2a", 0.2895, 0.7927, 0.5991], ["H", "2a", 0.276, 0.9905, 0.6677], ["H", "2a", 0.3689, 0.4201, 0.6788], ["H", "2a", 0.345, 0.0242, 0.5624], ["H", "2a", 0.3575, 0.7265, 0.0019], ["H", "2a", 0.3873, 0.4114, 0.5798], ["H", "2a", 0.4091, 0.7153, 0.8446], ["H", "2a", 0.495, 0.3067, 0.8496], ["C", "2a", 0.0088, 0.9304, 0.8971], ["C", "2a", 0.0347, 0.423, 0.9488], ["C", "2a", 0.0741, 0.3917, 0.1858], ["C", "2a", 0.0673, 0.4308, 0.7941], ["C", "2a", 0.1212, 0.3925, 0.0347], ["C", "2a", 0.1661, 0.3919, 0.8832], ["C", "2a", 0.2517, 0.3446, 0.4224], ["C", "2a", 0.2919, 0.3135, 0.2029], ["C", "2a", 0.3437, 0.3171, 0.0531], ["C", "2a", 0.3872, 0.4035, 0.3501], ["C", "2a", 0.3907, 0.3266, 0.9015], ["C", "2a", 0.3648, 0.9292, 0.6172], ["C", "2a", 0.4257, 0.2777, 0.139], ["C", "2a", 0.4741, 0.2847, 0.9843], ["O", "2a", 0.0677, 0.7944, 0.4161], ["O", "2a", 0.1449, 0.9027, 0.2233], ["O", "2a", 0.1687, 0.1819, 0.4235], ["O", "2a", 0.1862, 0.4943, 0.7396], ["O", "2a", 0.2314, 0.4639, 0.4808], ["O", "2a", 0.3697, 0.2593, 0.2854], ["O", "2a", 0.4696, 0.3814, 0.6354]], "relaxed_in": "r²SCAN+rVV10", "starting_structure": "a measured one from the Crystallography Open Database"}, "values": {"sites": {"Zn": {"Vzz_1e21_V_per_m2": -5.81, "asymmetry": 0.14, "Vzz_axis": "towards a neighbouring O", "isotope": "67Zn", "quadrupole_coupling_size_MHz": 17.1, "highest_NQR_line_MHz": 5.12}, "H1": {"Vzz_1e21_V_per_m2": 3.43, "asymmetry": 0.13, "isotope": "2H", "quadrupole_coupling_size_MHz": 0.237, "highest_NQR_line_MHz": 0.186}, "H2": {"Vzz_1e21_V_per_m2": 2.91, "asymmetry": 0.08, "isotope": "2H", "quadrupole_coupling_size_MHz": 0.201, "highest_NQR_line_MHz": 0.155}, "H3": {"Vzz_1e21_V_per_m2": 2.83, "asymmetry": 0.05, "isotope": "2H", "quadrupole_coupling_size_MHz": 0.195, "highest_NQR_line_MHz": 0.149}, "H4": {"Vzz_1e21_V_per_m2": 3.31, "asymmetry": 0.14, "isotope": "2H", "quadrupole_coupling_size_MHz": 0.229, "highest_NQR_line_MHz": 0.18}, "H5": {"Vzz_1e21_V_per_m2": 2.83, "asymmetry": 0.06, "isotope": "2H", "quadrupole_coupling_size_MHz": 0.195, "highest_NQR_line_MHz": 0.15}, "H6": {"Vzz_1e21_V_per_m2": 2.58, "asymmetry": 0.08, "isotope": "2H", "quadrupole_coupling_size_MHz": 0.179, "highest_NQR_line_MHz": 0.138}, "H7": {"Vzz_1e21_V_per_m2": 2.77, "asymmetry": 0.04, "isotope": "2H", "quadrupole_coupling_size_MHz": 0.191, "highest_NQR_line_MHz": 0.145}, "H8": {"Vzz_1e21_V_per_m2": 2.84, "asymmetry": 0.04, "isotope": "2H", "quadrupole_coupling_size_MHz": 0.196, "highest_NQR_line_MHz": 0.149}, "H9": {"Vzz_1e21_V_per_m2": 2.92, "asymmetry": 0.14, "isotope": "2H", "quadrupole_coupling_size_MHz": 0.202, "highest_NQR_line_MHz": 0.158}, "H10": {"Vzz_1e21_V_per_m2": 2.79, "asymmetry": 0.03, "isotope": "2H", "quadrupole_coupling_size_MHz": 0.193, "highest_NQR_line_MHz": 0.146}, "H11": {"Vzz_1e21_V_per_m2": 2.84, "asymmetry": 0.06, "isotope": "2H", "quadrupole_coupling_size_MHz": 0.197, "highest_NQR_line_MHz": 0.15}, "H12": {"Vzz_1e21_V_per_m2": 3.51, "asymmetry": 0.12, "isotope": "2H", "quadrupole_coupling_size_MHz": 0.242, "highest_NQR_line_MHz": 0.189}, "H13": {"Vzz_1e21_V_per_m2": 2.84, "asymmetry": 0.06, "isotope": "2H", "quadrupole_coupling_size_MHz": 0.196, "highest_NQR_line_MHz": 0.15}, "H14": {"Vzz_1e21_V_per_m2": 2.8, "asymmetry": 0.06, "isotope": "2H", "quadrupole_coupling_size_MHz": 0.194, "highest_NQR_line_MHz": 0.148}, "C1": {"Vzz_1e21_V_per_m2": 3.09, "asymmetry": 0.15}, "C2": {"Vzz_1e21_V_per_m2": 3.31, "asymmetry": 0.11}, "C3": {"Vzz_1e21_V_per_m2": 2.34, "asymmetry": 0.41}, "C4": {"Vzz_1e21_V_per_m2": 3.84, "asymmetry": 0.44}, "C5": {"Vzz_1e21_V_per_m2": 2.65, "asymmetry": 0.09}, "C6": {"Vzz_1e21_V_per_m2": 2.17, "asymmetry": 0.59}, "C7": {"Vzz_1e21_V_per_m2": 4.2, "asymmetry": 0.42}, "C8": {"Vzz_1e21_V_per_m2": -3.7, "asymmetry": 0.49}, "C9": {"Vzz_1e21_V_per_m2": 2.95, "asymmetry": 0.08}, "C10": {"Vzz_1e21_V_per_m2": 4.22, "asymmetry": 0.19}, "C11": {"Vzz_1e21_V_per_m2": 3.1, "asymmetry": 0.22}, "C12": {"Vzz_1e21_V_per_m2": 1.26, "asymmetry": 0.25}, "C13": {"Vzz_1e21_V_per_m2": 2.37, "asymmetry": 0.06}, "C14": {"Vzz_1e21_V_per_m2": 2.77, "asymmetry": 0.25}, "O1": {"Vzz_1e21_V_per_m2": -14.1, "asymmetry": 0.63, "isotope": "17O", "quadrupole_coupling_size_MHz": 8.75, "highest_NQR_line_MHz": 2.46}, "O2": {"Vzz_1e21_V_per_m2": 10.1, "asymmetry": 0.82, "isotope": "17O", "quadrupole_coupling_size_MHz": 6.23, "highest_NQR_line_MHz": 1.7}, "O3": {"Vzz_1e21_V_per_m2": -11.0, "asymmetry": 0.72, "isotope": "17O", "quadrupole_coupling_size_MHz": 6.84, "highest_NQR_line_MHz": 1.89}, "O4": {"Vzz_1e21_V_per_m2": -12.9, "asymmetry": 0.52, "isotope": "17O", "quadrupole_coupling_size_MHz": 7.97, "highest_NQR_line_MHz": 2.28}, "O5": {"Vzz_1e21_V_per_m2": -12.1, "asymmetry": 0.64, "isotope": "17O", "quadrupole_coupling_size_MHz": 7.5, "highest_NQR_line_MHz": 2.11}, "O6": {"Vzz_1e21_V_per_m2": -18.6, "asymmetry": 0.91, "isotope": "17O", "quadrupole_coupling_size_MHz": 11.5, "highest_NQR_line_MHz": 3.08}, "O7": {"Vzz_1e21_V_per_m2": -12.7, "asymmetry": 0.69, "isotope": "17O", "quadrupole_coupling_size_MHz": 7.85, "highest_NQR_line_MHz": 2.18}}}, "ground_state": {"method": "r²SCAN+rVV10", "program": "dft", "energy_above_hull_meV_per_atom": 150, "magnetic_order": "none"}, "notes_on_the_results": {"notes": ["Among the atoms of Zn, Vzz lies along 2 different directions.", "Where the asymmetry is near 1, Vzz's sign and axis say little.", "The remaining notes are on the crystal's structure and ground state.", "Its volume ends 6% smaller than in the measured structure from which it began. The calculation leaves out thermal and zero-point expansion."]}, "run_times": {"this_property": ["r²SCAN+rVV10 single point with electric field gradients (72 atoms, 60 k-points): 20 s on 16 vCPUs (AMD EPYC)."]}}